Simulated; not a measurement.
{"formula": "ZnS", "space_group": "P3m1", "property": "infrared spectrum", "method": {"name": "r²SCAN, from the harmonic vibrations at Γ and the Born charges", "program": "dft", "known_error": "In our tests of r²SCAN on 200 measured infrared and Raman lines of 41 crystals, half of the frequencies were within 1.6% and nine in ten within 7%, soft ones worst, but no intensity was compared with a measurement."}, "notes": ["By symmetry, the optical modes are 35A1 + 35E, seen in both Raman and infrared spectra.", "Only a few kinds of bond are examined in naming a mode's motion, so it may also stretch others.", "The lines are at their harmonic, transverse frequencies. Stability away from Γ wasn't calculated. Intensities are areas, averaged over directions and for a mole of the formula as it's written. A relative one has the largest as 100. Brackets give the direction of the field that is absorbed. Only the main shares of the kinetic energy are given.", "The remaining notes are on the crystal's structure and ground state.", "The gap in r²SCAN is typically 20 to 30% too narrow, by our tests."], "caution": "Some of these results are doubtful; see the notes after them.", "structure": {"cell": {"a": 3.81, "c": 56.043}, "sites": [["Zn", "1a", 0, 0, 0], ["Zn", "1a", 0, 0, 0.1112], ["Zn", "1a", 0, 0, 0.2778], ["Zn", "1a", 0, 0, 0.389], ["Zn", "1a", 0, 0, 0.6112], ["Zn", "1a", 0, 0, 0.7778], ["Zn", "1b", "1/3", "2/3", 0.0556], ["Zn", "1b", "1/3", "2/3", 0.2222], ["Zn", "1b", "1/3", "2/3", 0.4445], ["Zn", "1b", "1/3", "2/3", 0.5557], ["Zn", "1b", "1/3", "2/3", 0.7222], ["Zn", "1b", "1/3", "2/3", 0.8889], ["Zn", "1c", "2/3", "1/3", 0.1667], ["Zn", "1c", "2/3", "1/3", 0.3334], ["Zn", "1c", "2/3", "1/3", 0.5001], ["Zn", "1c", "2/3", "1/3", 0.6667], ["Zn", "1c", "2/3", "1/3", 0.8333], ["Zn", "1c", "2/3", "1/3", 0.9445], ["S", "1a", 0, 0, 0.0696], ["S", "1a", 0, 0, 0.2361], ["S", "1a", 0, 0, 0.3473], ["S", "1a", 0, 0, 0.5696], ["S", "1a", 0, 0, 0.7361], ["S", "1a", 0, 0, 0.9584], ["S", "1b", "1/3", "2/3", 0.0139], ["S", "1b", "1/3", "2/3", 0.1806], ["S", "1b", "1/3", "2/3", 0.4028], ["S", "1b", "1/3", "2/3", 0.5141], ["S", "1b", "1/3", "2/3", 0.6806], ["S", "1b", "1/3", "2/3", 0.8472], ["S", "1c", "2/3", "1/3", 0.1251], ["S", "1c", "2/3", "1/3", 0.2917], ["S", "1c", "2/3", "1/3", 0.4584], ["S", "1c", "2/3", "1/3", 0.6251], ["S", "1c", "2/3", "1/3", 0.7917], ["S", "1c", "2/3", "1/3", 0.9029]], "relaxed_in": "r²SCAN", "starting_structure": "a calculated one from the Materials Project"}, "values": {"infrared_active_lines": 70, "strongest_line_cm-1": 274, "its_intensity_km_per_mol": 337, "total_intensity_km_per_mol": 535, "highest_polar_longitudinal_frequency_cm-1": 343, "lines": [{"frequency_cm-1": 16, "symmetry": "E (⊥ c)", "relative_intensity": 0, "raman_active": true, "kinetic_energy": "Zn 67%, S 33%"}, {"frequency_cm-1": 16, "symmetry": "E (⊥ c)", "relative_intensity": 0, "raman_active": true, "kinetic_energy": "Zn 67%, S 33%"}, {"frequency_cm-1": 31, "symmetry": "E (⊥ c)", "relative_intensity": 0, "raman_active": true, "kinetic_energy": "Zn 69%, S 31%"}, {"frequency_cm-1": 31, "symmetry": "E (⊥ c)", "relative_intensity": 0, "raman_active": true, "kinetic_energy": "Zn 69%, S 31%"}, {"frequency_cm-1": 35, "symmetry": "A1 (∥ c)", "relative_intensity": 0, "raman_active": true, "kinetic_energy": "Zn 68%, S 32%"}, {"frequency_cm-1": 35, "symmetry": "A1 (∥ c)", "relative_intensity": 0, "raman_active": true, "kinetic_energy": "Zn 68%, S 32%"}, {"frequency_cm-1": 43, "symmetry": "E (⊥ c)", "relative_intensity": 0, "raman_active": true, "kinetic_energy": "Zn 70%, S 30%"}, {"frequency_cm-1": 44, "symmetry": "E (⊥ c)", "relative_intensity": 0, "raman_active": true, "kinetic_energy": "Zn 70%, S 30%"}, {"frequency_cm-1": 54, "symmetry": "E (⊥ c)", "relative_intensity": 0, "raman_active": true, "kinetic_energy": "Zn 72%, S 28%"}, {"frequency_cm-1": 54, "symmetry": "E (⊥ c)", "relative_intensity": 0, "raman_active": true, "kinetic_energy": "Zn 72%, S 28%"}, {"frequency_cm-1": 61, "symmetry": "E (⊥ c)", "relative_intensity": 0, "raman_active": true, "kinetic_energy": "Zn 73%, S 27%"}, {"frequency_cm-1": 61, "symmetry": "E (⊥ c)", "relative_intensity": 0, "raman_active": true, "kinetic_energy": "Zn 73%, S 27%"}, {"frequency_cm-1": 66, "symmetry": "E (⊥ c)", "relative_intensity": 0, "raman_active": true, "kinetic_energy": "Zn 74%, S 26%"}, {"frequency_cm-1": 66, "symmetry": "E (⊥ c)", "relative_intensity": 0, "raman_active": true, "kinetic_energy": "Zn 74%, S 26%"}, {"frequency_cm-1": 69, "symmetry": "A1 (∥ c)", "relative_intensity": 0, "raman_active": true, "kinetic_energy": "Zn 70%, S 30%"}, {"frequency_cm-1": 69, "symmetry": "A1 (∥ c)", "relative_intensity": 0, "raman_active": true, "kinetic_energy": "Zn 70%, S 30%"}, {"frequency_cm-1": 70, "symmetry": "E (⊥ c)", "relative_intensity": 0, "raman_active": true, "kinetic_energy": "Zn 75%, S 25%"}, {"frequency_cm-1": 70, "symmetry": "E (⊥ c)", "relative_intensity": 0, "raman_active": true, "kinetic_energy": "Zn 75%, S 25%"}, {"frequency_cm-1": 71, "symmetry": "E (⊥ c)", "relative_intensity": 0, "raman_active": true, "kinetic_energy": "Zn 75%, S 25%"}, {"frequency_cm-1": 72, "symmetry": "E (⊥ c)", "relative_intensity": 0, "raman_active": true, "kinetic_energy": "Zn 75%, S 25%"}, {"frequency_cm-1": 72, "symmetry": "E (⊥ c)", "relative_intensity": 0, "raman_active": true, "kinetic_energy": "Zn 76%, S 24%"}, {"frequency_cm-1": 101, "symmetry": "A1 (∥ c)", "relative_intensity": 0, "raman_active": true, "kinetic_energy": "Zn 73%, S 27%"}, {"frequency_cm-1": 101, "symmetry": "A1 (∥ c)", "relative_intensity": 0, "raman_active": true, "kinetic_energy": "Zn 73%, S 27%"}, {"frequency_cm-1": 129, "symmetry": "A1 (∥ c)", "relative_intensity": 0, "raman_active": true, "kinetic_energy": "Zn 77%, S 23%"}, {"frequency_cm-1": 129, "symmetry": "A1 (∥ c)", "relative_intensity": 0, "raman_active": true, "kinetic_energy": "Zn 77%, S 23%"}, {"frequency_cm-1": 153, "symmetry": "A1 (∥ c)", "relative_intensity": 0, "raman_active": true, "kinetic_energy": "Zn 82%, S 18%"}, {"frequency_cm-1": 153, "symmetry": "A1 (∥ c)", "relative_intensity": 0, "raman_active": true, "kinetic_energy": "Zn 82%, S 18%"}, {"frequency_cm-1": 172, "symmetry": "A1 (∥ c)", "relative_intensity": 0, "raman_active": true, "kinetic_energy": "Zn 87%"}, {"frequency_cm-1": 172, "symmetry": "A1 (∥ c)", "relative_intensity": 0, "raman_active": true, "kinetic_energy": "Zn 87%"}, {"frequency_cm-1": 186, "symmetry": "A1 (∥ c)", "relative_intensity": 0, "raman_active": true, "kinetic_energy": "Zn 92%"}, {"frequency_cm-1": 186, "symmetry": "A1 (∥ c)", "relative_intensity": 0, "raman_active": true, "kinetic_energy": "Zn 92%"}, {"frequency_cm-1": 194, "symmetry": "A1 (∥ c)", "relative_intensity": 0, "raman_active": true, "kinetic_energy": "Zn 96%"}, {"frequency_cm-1": 194, "symmetry": "A1 (∥ c)", "relative_intensity": 0, "raman_active": true, "kinetic_energy": "Zn 96%"}, {"frequency_cm-1": 196, "symmetry": "A1 (∥ c)", "relative_intensity": 0, "raman_active": true, "kinetic_energy": "Zn 97%"}, {"frequency_cm-1": 273, "symmetry": "A1 (∥ c)", "relative_intensity": 54, "raman_active": true, "kinetic_energy": "S 67%, Zn 33%", "motion": "stretches Zn–S"}, {"frequency_cm-1": 274, "symmetry": "E (⊥ c)", "relative_intensity": 100, "raman_active": true, "kinetic_energy": "S 67%, Zn 33%", "motion": "stretches Zn–S"}, {"frequency_cm-1": 274, "symmetry": "E (⊥ c)", "relative_intensity": 3, "raman_active": true, "kinetic_energy": "S 68%, Zn 32%", "motion": "stretches Zn–S"}, {"frequency_cm-1": 274, "symmetry": "E (⊥ c)", "relative_intensity": 0, "raman_active": true, "kinetic_energy": "S 68%, Zn 32%", "motion": "stretches Zn–S"}, {"frequency_cm-1": 275, "symmetry": "E (⊥ c)", "relative_intensity": 0, "raman_active": true, "kinetic_energy": "S 69%, Zn 31%", "motion": "stretches Zn–S"}, {"frequency_cm-1": 275, "symmetry": "E (⊥ c)", "relative_intensity": 0, "raman_active": true, "kinetic_energy": "S 69%, Zn 31%", "motion": "stretches Zn–S"}, {"frequency_cm-1": 276, "symmetry": "E (⊥ c)", "relative_intensity": 0, "raman_active": true, "kinetic_energy": "S 70%, Zn 30%", "motion": "stretches Zn–S"}, {"frequency_cm-1": 277, "symmetry": "E (⊥ c)", "relative_intensity": 0, "raman_active": true, "kinetic_energy": "S 70%, Zn 30%", "motion": "stretches Zn–S"}, {"frequency_cm-1": 279, "symmetry": "E (⊥ c)", "relative_intensity": 0, "raman_active": true, "kinetic_energy": "S 71%, Zn 29%", "motion": "stretches Zn–S"}, {"frequency_cm-1": 279, "symmetry": "E (⊥ c)", "relative_intensity": 0, "raman_active": true, "kinetic_energy": "S 72%, Zn 28%", "motion": "stretches Zn–S"}, {"frequency_cm-1": 281, "symmetry": "E (⊥ c)", "relative_intensity": 0, "raman_active": true, "kinetic_energy": "S 73%, Zn 27%", "motion": "stretches Zn–S"}, {"frequency_cm-1": 281, "symmetry": "E (⊥ c)", "relative_intensity": 0, "raman_active": true, "kinetic_energy": "S 73%, Zn 27%", "motion": "stretches Zn–S"}, {"frequency_cm-1": 284, "symmetry": "E (⊥ c)", "relative_intensity": 0, "raman_active": true, "kinetic_energy": "S 74%, Zn 26%", "motion": "stretches Zn–S"}, {"frequency_cm-1": 284, "symmetry": "E (⊥ c)", "relative_intensity": 0, "raman_active": true, "kinetic_energy": "S 74%, Zn 26%", "motion": "stretches Zn–S"}, {"frequency_cm-1": 286, "symmetry": "E (⊥ c)", "relative_intensity": 0, "raman_active": true, "kinetic_energy": "S 75%, Zn 25%", "motion": "stretches Zn–S"}, {"frequency_cm-1": 286, "symmetry": "E (⊥ c)", "relative_intensity": 0, "raman_active": true, "kinetic_energy": "S 75%, Zn 25%", "motion": "stretches Zn–S"}, {"frequency_cm-1": 287, "symmetry": "E (⊥ c)", "relative_intensity": 0, "raman_active": true, "kinetic_energy": "S 75%, Zn 25%", "motion": "stretches Zn–S"}, {"frequency_cm-1": 288, "symmetry": "E (⊥ c)", "relative_intensity": 0, "raman_active": true, "kinetic_energy": "S 75%, Zn 25%", "motion": "stretches Zn–S"}, {"frequency_cm-1": 288, "symmetry": "E (⊥ c)", "relative_intensity": 0, "raman_active": true, "kinetic_energy": "S 75%, Zn 25%", "motion": "stretches Zn–S"}, {"frequency_cm-1": 338, "symmetry": "A1 (∥ c)", "relative_intensity": 0, "raman_active": true, "kinetic_energy": "S 95%", "motion": "stretches Zn–S"}, {"frequency_cm-1": 338, "symmetry": "A1 (∥ c)", "relative_intensity": 0, "raman_active": true, "kinetic_energy": "S 94%", "motion": "stretches Zn–S"}, {"frequency_cm-1": 338, "symmetry": "A1 (∥ c)", "relative_intensity": 0, "raman_active": true, "kinetic_energy": "S 91%", "motion": "stretches Zn–S"}, {"frequency_cm-1": 338, "symmetry": "A1 (∥ c)", "relative_intensity": 0, "raman_active": true, "kinetic_energy": "S 93%", "motion": "stretches Zn–S"}, {"frequency_cm-1": 338, "symmetry": "A1 (∥ c)", "relative_intensity": 0, "raman_active": true, "kinetic_energy": "S 93%", "motion": "stretches Zn–S"}, {"frequency_cm-1": 338, "symmetry": "A1 (∥ c)", "relative_intensity": 0, "raman_active": true, "kinetic_energy": "S 88%", "motion": "stretches Zn–S"}, {"frequency_cm-1": 339, "symmetry": "A1 (∥ c)", "relative_intensity": 0, "raman_active": true, "kinetic_energy": "S 87%", "motion": "stretches Zn–S"}, {"frequency_cm-1": 339, "symmetry": "A1 (∥ c)", "relative_intensity": 0, "raman_active": true, "kinetic_energy": "S 83%, Zn 17%", "motion": "stretches Zn–S"}, {"frequency_cm-1": 339, "symmetry": "A1 (∥ c)", "relative_intensity": 0, "raman_active": true, "kinetic_energy": "S 83%, Zn 17%", "motion": "stretches Zn–S"}, {"frequency_cm-1": 340, "symmetry": "A1 (∥ c)", "relative_intensity": 0, "raman_active": true, "kinetic_energy": "S 77%, Zn 23%", "motion": "stretches Zn–S"}, {"frequency_cm-1": 340, "symmetry": "A1 (∥ c)", "relative_intensity": 0, "raman_active": true, "kinetic_energy": "S 77%, Zn 23%", "motion": "stretches Zn–S"}, {"frequency_cm-1": 341, "symmetry": "A1 (∥ c)", "relative_intensity": 0, "raman_active": true, "kinetic_energy": "S 73%, Zn 27%", "motion": "stretches Zn–S"}, {"frequency_cm-1": 341, "symmetry": "A1 (∥ c)", "relative_intensity": 0, "raman_active": true, "kinetic_energy": "S 73%, Zn 27%", "motion": "stretches Zn–S"}, {"frequency_cm-1": 342, "symmetry": "A1 (∥ c)", "relative_intensity": 0, "raman_active": true, "kinetic_energy": "S 70%, Zn 30%", "motion": "stretches Zn–S"}, {"frequency_cm-1": 342, "symmetry": "A1 (∥ c)", "relative_intensity": 0, "raman_active": true, "kinetic_energy": "S 71%, Zn 29%", "motion": "stretches Zn–S"}, {"frequency_cm-1": 342, "symmetry": "A1 (∥ c)", "relative_intensity": 0, "raman_active": true, "kinetic_energy": "S 68%, Zn 32%", "motion": "stretches Zn–S"}, {"frequency_cm-1": 342, "symmetry": "A1 (∥ c)", "relative_intensity": 0, "raman_active": true, "kinetic_energy": "S 68%, Zn 32%", "motion": "stretches Zn–S"}]}, "measured": ["Measured on ZnS (ZnS structure): zone-centre LO phonon 350 cm⁻¹ (infrared reflectivity oscillator fit).", "Measured on ZnS (cubic, F-43m): zone-centre LO phonon 352 cm⁻¹ (300 K)."], "ground_state": {"method": "r²SCAN", "program": "dft", "energy_above_hull_meV_per_atom": 0, "magnetic_order": "none"}, "notes_on_the_results": {"notes": ["The Born charges, as means over directions and each element's atoms, are 1.98 for Zn and −1.98 for S.", "The lowest vibration at Γ, at 16 cm⁻¹, is too near zero to tell whether the crystal would distort."]}, "run_times": {"this_property": ["r²SCAN DFPT Γ-point phonons, permittivity and Born charges with their ground state (36 atoms, 49 k-points, further k-points of its own for the field's response): 13 min on 16 vCPUs (Intel Xeon)."]}}